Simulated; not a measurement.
{"formula": "HfZr5Zn4", "space_group": "P4/mmm", "property": "plasma frequency and Fermi velocity", "method": {"name": "r²SCAN", "program": "The DFT code and BoltzTraP2 26.3.1", "known_error": "In our tests on 28 metals, its plasma frequencies missed the measured ones by 13% in the median and were mostly too high, most of all in the magnets Fe and FeSn, at 1.7 and 2.6 times the measured."}, "notes": ["BoltzTraP2 interpolated the bands from 675 irreducible k-points. The sums over the Fermi surface are at 300 K, without spin–orbit coupling. The plasma frequency is Drude's, unscreened. All electrons are taken to have one mean free path λ, which isn't calculated. Correlations that make electrons heavier are left out."], "structure": {"cell": {"a": 3.293, "c": 17.824}, "sites": [["Hf", "1a", 0, 0, 0], ["Zr", "1d", 0.5, 0.5, 0.5], ["Zr", "2h", 0.5, 0.5, 0.118], ["Zr", "2h", 0.5, 0.5, 0.3103], ["Zn", "2g", 0, 0, 0.2155], ["Zn", "2g", 0, 0, 0.4055]], "relaxed_in": "r²SCAN", "starting_structure": "a calculated one from the Alexandria database"}, "values": {"plasma_frequency_eV": 2.75, "rms_fermi_velocity_1e5_m_per_s": 3.15, "resistivity_times_mean_free_path_1e-16_ohm_m2": 22.3, "lowest_plasma_frequency_eV": 1.16, "highest_plasma_frequency_eV": 3.27, "resistivity_times_mean_free_path_along_best_axis_1e-16_ohm_m2": 16.2, "resistivity_times_mean_free_path_along_worst_axis_1e-16_ohm_m2": 88.4}, "ground_state": {"method": "r²SCAN", "program": "dft", "energy_above_hull_meV_per_atom": 19, "magnetic_order": "none"}, "notes_on_the_results": {"notes": ["The plasma frequency is 3.27 eV in the ab plane and 1.16 along c, with a root mean square of 2.75. On their own k-mesh, these sums have 0.56 states per eV and atom at the Fermi level.", "The resistivity times λ is 16.2 × 10⁻¹⁶ Ω m² in the ab plane and 88.4 along c, with a harmonic mean of 22.3."]}, "run_times": {"this_property": ["r²SCAN single point with band energies (10 atoms, 288 k-points, bands at 56 k-points): 28 s on 4 vCPUs (AMD EPYC).", "r²SCAN single point with band energies, 6 runs (10 atoms, 288 k-points): from 11 s (bands at 128 k-points) to 24 s (bands at 675 k-points) on 16 vCPUs (AMD EPYC), summing to 1.8 min.", "BoltzTraP2, band interpolation and Boltzmann transport, 4 runs (10 atoms): from 4 s (9 bands, 56 irreducible k-points) to 8 s (10 bands, 675 irreducible k-points) on 4 vCPUs (AMD EPYC), summing to 22 s.", "Together these used 32 vCPU-minutes."]}}